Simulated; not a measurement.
{"formula": "ZnV2Te2O10", "space_group": "P-1", "property": "lattice thermal conductivity", "of": {"temperature_K": 600}, "method": {"name": "the phonons' Boltzmann equation with three-phonon, four-phonon and isotope scattering, and wave-like tunnelling between branches, on forces from r²SCAN", "program": "The DFT code, phono3py 4.13 and FourPhonon 1.3, with our own scripts for the force constants", "known_error": "In our test of r²SCAN near 300 K on 7 crystals with such strongly damped phonons, it was typically a factor of 1.4 from the measured value, and mostly too low."}, "notes": ["The crystal is taken as perfectly ordered, and any mixing of its elements on one kind of site, as in a solid solution, would usually lower the conductivity, and greatly if their masses differ widely.", "The conductivity is a mean over directions, for the perfect lattice as it is at 0 K, whether or not that survives to this temperature.", "The force constants were fitted to the forces in 142 randomly displaced supercells, with Born charges found by perturbation theory with r²SCAN.", "The strongest bonds set the cubic forces' share, which says little of a loosely held atom.", "The carriers' medians are weighted by the heat that each mode carries, and that of the free path needn't be the product of the other two. These medians follow whichever modes still carry the heat, so more scattering can raise them.", "Branches are counted from the lowest at each wavevector.", "The phonons' mesh has 539 wavevectors, and a listed mode's share of the heat is that of all its equivalent wavevectors together. The modes nearest Γ also stand for the longer waves that the mesh misses, so their shares, and those of the lowest frequencies, depend on the mesh. The four-phonon rates are sampled at random, so the lifetime and share of a mode that is scattered mostly that way can be far off.", "Tunnelling between branches is in the conductivity, and is left out of the shares of the heat and of the medians.", "Wavevectors q are in the reciprocal axes of the conventional cell.", "The values leave out spin–orbit coupling.", "The remaining notes are on the crystal's structure and ground state.", "In our tests on thirteen oxides of pentavalent V, the gap in r²SCAN was from 13% narrower than the measured one to 30% wider, and more often wider."], "caution": "Some of these results are doubtful; see the notes after them.", "values": {"conductivity_W_per_m_K": 1.8, "conductivity_by_axis_W_per_m_K": {"a": 1.5, "b": 2.3, "c": 1.7}, "principal_conductivities_W_per_m_K": [1.2, 1.7, 2.3], "isotopically_pure_conductivity_W_per_m_K": 1.8, "conductivity_in_100_nm_grains_W_per_m_K": 1.6, "conductivity_by_axis_within_one_100_nm_grain_W_per_m_K": {"a": 1.4, "b": 2.1, "c": 1.6}, "frequency_below_which_heat_is_carried_in_100_nm_grains_cm-1": {"50%": 72, "90%": 594}, "percent_of_heat_by_the_lowest_three_branches_in_100_nm_grains": 60, "lattice_thermal_diffusivity_mm2_per_s": 0.56, "isochoric_heat_capacity_MJ_per_m3_K": 3.15, "heat_carriers": {"median_free_path_nm": 4.3, "median_speed_km_per_s": 2.7, "median_lifetime_ps": 1.7, "percent_of_heat_capacity_that_carries_half_the_heat": 1.3}, "frequency_below_which_heat_is_carried_cm-1": {"50%": 65, "90%": 561}, "percent_of_heat_by_frequency_cm-1": {"0 to 100": 65, "100 to 200": 9, "200 to 300": 7, "300 to 400": 4, "400 to 500": 3, "500 to 600": 2, "600 to 700": 3, "700 to 800": 2, "over 800": 4}, "percent_of_heat_by_branch": {"1": 17, "2": 23, "3": 24, "4": 2, "5": 1, "6": 1, "7 to 45": 32}, "modes_that_carry_the_most_heat": [{"branch": 3, "at": "q = (1/11, 1/7, 0)", "equivalent_wavevectors": 2, "frequency_cm-1": 46, "speed_km_per_s": 5.4, "lifetime_ps": 8.5, "percent_of_heat": 3.4}, {"branch": 3, "at": "q = (0, 1/7, 0)", "equivalent_wavevectors": 2, "frequency_cm-1": 46, "speed_km_per_s": 5.5, "lifetime_ps": 5.2, "percent_of_heat": 2.3}, {"branch": 3, "at": "q = (1/11, 1/7, 1/7)", "equivalent_wavevectors": 2, "frequency_cm-1": 54, "speed_km_per_s": 5.2, "lifetime_ps": 6.1, "percent_of_heat": 2.2}, {"branch": 2, "at": "q = (1/11, 0, 1/7)", "equivalent_wavevectors": 2, "frequency_cm-1": 29, "speed_km_per_s": 3.3, "lifetime_ps": 12, "percent_of_heat": 1.9}, {"branch": 2, "at": "q = (0, 1/7, 0)", "equivalent_wavevectors": 2, "frequency_cm-1": 25, "speed_km_per_s": 3.2, "lifetime_ps": 11, "percent_of_heat": 1.6}, {"branch": 2, "at": "q = (1/11, 0, 0)", "equivalent_wavevectors": 2, "frequency_cm-1": 20, "speed_km_per_s": 2.8, "lifetime_ps": 15, "percent_of_heat": 1.5}, {"branch": 3, "at": "q = (1/11, 0, 1/7)", "equivalent_wavevectors": 2, "frequency_cm-1": 41, "speed_km_per_s": 4.6, "lifetime_ps": 4.7, "percent_of_heat": 1.4}, {"branch": 3, "at": "q = (0, 0, 1/7)", "equivalent_wavevectors": 2, "frequency_cm-1": 35, "speed_km_per_s": 4.7, "lifetime_ps": 4.1, "percent_of_heat": 1.3}], "heat_capacity_weighted_anharmonic_linewidth_percent_of_frequency": 6.6, "cubic_forces_at_classical_thermal_displacements_percent_of_harmonic": 20, "four_phonon_percent_of_heat_carrying_phonons_scattering": 16, "tunnelling_percent_of_conductivity": 36}, "structure": {"cell": {"a": 4.814, "b": 6.38, "c": 6.542, "alpha": 84.9, "beta": 70.12, "gamma": 72.94}, "sites": [["Zn", "1a", 0, 0, 0], ["V", "2i", 0.3583, 0.8874, 0.3679], ["Te", "2i", 0.2827, 0.4075, 0.2209], ["O", "2i", 0.0471, 0.0265, 0.2917], ["O", "2i", 0.2819, 0.6172, 0.4107], ["O", "2i", 0.2975, 0.6652, 0.9587], ["O", "2i", 0.3493, 0.157, 0.8604], ["O", "2i", 0.4065, 0.1749, 0.4238]], "relaxed_in": "r²SCAN", "starting_structure": "a calculated one from the Open Quantum Materials Database"}, "ground_state": {"method": "r²SCAN", "program": "dft", "energy_above_hull_meV_per_atom": 0, "magnetic_order": "none"}, "notes_on_the_results": {"notes": ["The direction of the lowest principal value lies 15° from the normal to b and c.", "The conductivity would be 14% higher without four-phonon scattering, and unchanged in the relaxation-time approximation.", "Our own correction for the longest sound waves, which phono3py's mesh samples poorly, gives 8% of the conductivity.", "The grains' walls are taken to scatter every phonon. The conductivity in grains includes 0.64 W/(m K) of tunnelling, which was calculated again with the walls' scattering added to the modes' widths. The values by axis within one grain include tunnelling.", "Tunnelling isn't calculated again for the mean values without four-phonon scattering and with one isotope of each element, but is held at 0.64 W/(m K).", "By the fitted force constants, the lowest optical mode at Γ is 101 cm⁻¹, moving the atoms mostly along b, with 77% of its kinetic energy on Te and 18% on V; and the lowest mode of the waves that double the cell, at q = (1/2, 0, 0), is 60 cm⁻¹, moving the atoms mostly along b, with 69% of its kinetic energy on Te, 19% on O and 13% on V. A mode can be low because its atoms are heavy, so these shares needn't show which atom is held most loosely.", "At 600 K its phonons are strongly damped. Heat then also shifts their frequencies, which is left out, and can change the value by a third or more.", "A separate calculation of its harmonic spectrum, by frozen waves, found no imaginary mode at its own wavevectors."]}, "run_times": {"this_property": ["Drawing of randomly displaced supercells: 3 s on 4 vCPUs (AMD EPYC).", "r²SCAN single point, 70 runs: from 10 s (45 atoms, 4 k-points) to 21 s (45 atoms, 2×2×2 k-mesh) on 4 vCPUs (AMD EPYC), summing to 17 min.", "r²SCAN single point, 76 runs: from 6 s (75 atoms, 4 k-points) to 17 s (75 atoms, 6 k-points) on 16 vCPUs, summing to 12 min.", "r²SCAN DFPT permittivity and Born charges with their ground state (15 atoms, 96 k-points, further k-points of its own for the field's response): 17 s on 16 vCPUs (AMD EPYC).", "phono3py and FourPhonon, phonon Boltzmann transport with three-phonon scattering and randomly sampled four-phonon processes, after a fit of force constants to given forces (15 atoms, 539 three-phonon q-points): 8.2 min on 16 vCPUs (Intel Xeon).", "Together these used 6.6 vCPU-hours."]}}